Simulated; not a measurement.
{"fragment": "SiH2I", "formula": "SiH2I", "covered_by": "I*, 7 in the cell, or 5.6 a nm²", "face": "tetragonal WSi₂(112)", "about": "Part of a network of reactions for the thermal atomic layer deposition of WSi2 on itself. The slab was cut from the crystal at rev-vdW-DF2's lattice (a = 3.226, c = 7.858 Å), and is 8.4 Å thick, with its lowest 57% of atoms held and Si outermost. In rev-vdW-DF2 it had the lowest surface energy of 19 endings of 9 low-index faces that aren't polar, each in its smallest cell, at chemical potentials midway between those of the film's equilibria with its two neighbouring solids. In rev-vdW-DF2's tests of this slab with Cl, CO and an adatom, a finer k-mesh than the energies' moved an energy of adsorption by up to 0.005 eV (0.3%), a wider cell (where the site was the same) by 0.04 eV (2.4%), and more held layers by 0.09 eV (5.5%), where the percentages are of those energies' mean size. Its outer atoms shift off their symmetric places, in patterns that lie within 0.02 eV a cell of one another. The film is taken to be this form of the crystal, though it may grow in another, or be amorphous.", "method": "Plane-wave PAW DFT in our DFT code. rev-vdW-DF2 made the structures and vibrations, from starts that learned potentials proposed, and r²SCAN+rVV10, optB88-vdW and RPBE are single points on those structures. optB88-vdW is close kin to rev-vdW-DF2, so their agreement shows little. RPBE has no dispersion, so it binds large fragments too weakly, to the slab and to each other. A star marks what is adsorbed. Energies are electronic, with no zero-point energy unless they say so. PET-MAD ran with D3 dispersion. The slab is W24Si60, with its lowest 48 atoms held, in a cell of 1.24 nm² by 25 Å, with a dipole correction. Its k-mesh is 2×2 shifted for structures and 3×3 for energies, which are extrapolated from a Gaussian smearing of 0.2 eV. Each energy had a search for lower electronic states. rev-vdW-DF2's also tested for a magnet, and the other methods have spin only where it found one. In a bond or a structure the slab's atoms are marked (s) and the layer's (l), and z is from the slab's highest atom under the layer alone. Atoms count as bonded within 1.22 times the sum of their covalent radii plus 0.1 Å, and hollows of different stacking aren't told apart. Wavenumbers are with the slab held still, so by the reduced mass the stretch of a bond to one of its atoms is too low, by up to about half where that atom is much the lighter. The layer is held still too, so the stretch of a heavy atom's bond to one of its light atoms can be several times too low. The layer's copies are spectators, and whatever the equation names is added to them. Every structure has that same count, which stay whole on the slab but are arranged anew, and its energy is taken against the layer alone, as its own search arranged it, which needn't be the lowest way. What is added can squeeze the spectators into the rest of a small cell, which can cost more than on a wide face at this coverage. Only a metal atom that is added, bare or in a complex, may bond to spectators, and not if one of its ligands is their like. Any other bond to one counts as another species, and so as another step. Whether such a layer would form, or last at a process's temperature, isn't tested here.", "the_layer_alone_in_rev-vdW-DF2": {"copies_by_their_bonds": {"I to 1 Si": 6, "I to 2 Si and 1 W": 1}, "it_rebuilds_the_face": "It moves atoms of the slab by up to about 1.4 Å."}, "known_errors": ["Against 9 binding energies of H, O and small molecules on Ru, Rh and Ir, derived from measurements, the mean absolute error was 0.33 eV (29% of the mean size) in rev-vdW-DF2, 0.49 (43%) in r²SCAN+rVV10, 0.33 (29%) in optB88-vdW and 0.29 (25%) in RPBE. In rev-vdW-DF2, all of them were too strong. RPBE's error is mostly that of NH₃ and two alkanes, which it binds too weakly or not at all. In rev-vdW-DF2, 7 differences between them of over 0.2 eV (0.61 on average) were 25% off, and 100% had the right sign. So rev-vdW-DF2 missed our pass mark (0.2 eV and 25%, with differences under 50% off and 85% right in sign). Trends between faces are barely tested. No measured case had a halogen, a precursor or a large ligand, or was on Mo or a compound.", "That check is of clean faces. Among spectators only two values were checked, water's binding among O on Ru and CO's barrier to burning among O on Rh (with 0.44 of a layer, against the measured 0.5), and the mean absolute error was 0.18 eV (20% of the mean size) in rev-vdW-DF2, 0.33 (37%) in r²SCAN+rVV10, 0.18 (21%) in optB88-vdW and 0.27 (30%) in RPBE. These are too few for a pass.", "A lower arrangement may exist. A fragment that is no step's reactant has seldom had such a start.", "Of 161 random states and tops on covered faces, a search twice as long from another seed found one lower by over 0.1 eV for 29 (18%), by 1.12 eV at most, and only a higher one for 25. It found one for 1 of the 2 that had none.", "In 14 random cases with no spin in the narrower cells, VASP's r²SCAN+rVV10 gave the saddles' heights over their two ends within 0.008 eV of this program's on average (1.0% of their mean size), and 0.04 eV at worst."], "search": "The learned potential PET-MAD relaxed 124 starts, and then 96 changes to the lowest. Some were set aside, as it bonded to a spectator (27 starts); a spectator rose out of contact with the slab (11 starts); one of the slab's atoms left its site (7 starts); it broke up (5 starts); two spectators came within bonding distance (2 starts). Another learned potential relaxed the lowest again. DFT relaxed 5 of the proposed structures.", "reaction": "SiH4(g) + HI(g) → SiH2I* + 1.5 H2(g)", "its_energy_eV": {"covered": {"rev-vdW-DF2": -0.69, "r²SCAN+rVV10": -0.79, "optB88-vdW": -0.76, "RPBE": 0.75, "range": "1.54 eV, 206% of their mean size (0.10 eV without RPBE)", "signs": "differ, but only by RPBE's"}, "clean": {"rev-vdW-DF2": -1.74, "r²SCAN+rVV10": -1.85, "optB88-vdW": -1.8, "RPBE": -1.16}}, "rise_from_the_clean_face_eV": {"rev-vdW-DF2": 1.05, "r²SCAN+rVV10": 1.06, "optB88-vdW": 1.04, "RPBE": 1.91, "range": "0.87 eV, 69% of their mean size (0.02 eV without RPBE)", "signs": "agree"}, "in_rev-vdW-DF2": {"bonded": "Si to 1 Si", "bonded_on_the_clean_face": "Si to 1 Si", "bonds_to_the_slab_Å": {"Si1–Si(s)": [2.4]}, "own_bonds_Å": {"Si1–H2": 1.49, "Si1–H3": 1.49, "Si1–I4": 2.48}, "bader_charge_e": 0.01, "bader_charges_e": {"Si1": 1.77, "H2": -0.63, "H3": -0.63, "I4": -0.49}, "work_function_eV": {"the_layer_alone": 5.13, "with_it": 4.99}, "wavenumbers_cm-1": "34 42 71 147 258 334 444 585 663 886 2155 2180", "to_the_nearest_spectators_Å": ["H3–I(l) 3.09", "Si1–I(l) 3.56", "Si1–I(l) 3.64"], "structure_Å": "Si1 0.00 0.00 2.39; H2 1.39 0.12 2.90; H3 -0.89 0.95 3.11; I4 -0.85 -2.28 2.89; Si(s) -0.32 0.23 0.02; I(l) -1.58 3.83 2.21; I(l) -3.26 0.16 0.97; I(l) 2.83 -1.99 1.28"}, "doubts": ["Some of these results are doubtful; see the notes after them."], "notes_on_the_results": {"doubts": ["SiH2I*, with the layer, moves an atom of the slab by about 1.19 Å, so it doesn't simply lie on the face as that was cut.", "In rev-vdW-DF2 1 of 5 starts of SiH2I* didn't stay as they were. The lowest of those bonded to a spectator, or changed or pushed off one, 0.27 eV above the given state.", "In rev-vdW-DF2 1 of 5 starts of SiH2I* on the clean face didn't stay as they were. The lowest of those became SiH2* + I*, 0.48 eV below the given state, which may be short-lived."]}, "run_times": ["a search for a fragment's layers with the learned potential PET-MAD (102 atoms): 2,948 s on 16 vCPUs (AMD EPYC).", "anneals by molecular dynamics, and relaxations with a learned potential, and not DFT (91 atoms): 115 s on one shared H100.", "relaxations with a learned potential, and not DFT, 2 runs (91 to 95 atoms): 1 s each on one shared H100.", "rev-vdW-DF2 relaxation of a slab in our DFT code, 10 runs (91 to 95 atoms): 77 to 157 s each on 16 vCPUs (AMD EPYC, Intel Xeon).", "rev-vdW-DF2 single point on a slab in our DFT code, with a search for lower electronic states, 3 runs (91 to 95 atoms): 32 to 333 s each on 16 vCPUs (AMD EPYC, Intel Xeon).", "a search for a fragment's poses with the learned potential PET-MAD (88 atoms): 162 s on 16 vCPUs (Intel Xeon).", "a search for a fragment's poses among spectators with the learned potential PET-MAD (95 atoms): 593 s on 16 vCPUs (AMD EPYC).", "r²SCAN+rVV10 single point on a slab in our DFT code, with a search for lower electronic states, 2 runs (91 to 95 atoms): 120 to 132 s each on 16 vCPUs (AMD EPYC).", "optB88-vdW single point on a slab in our DFT code, with a search for lower electronic states, 2 runs (91 to 95 atoms): 40 to 55 s each on 16 vCPUs (AMD EPYC).", "RPBE single point on a slab in our DFT code, with a search for lower electronic states, 2 runs (91 to 95 atoms): 55 to 57 s each on 16 vCPUs (AMD EPYC).", "rev-vdW-DF2 force constants of an adsorbate by finite differences in our DFT code (95 atoms): 497 s on 16 vCPUs (Intel Xeon)."]}